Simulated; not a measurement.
{"formula": "Ce2CrIrP2O2", "space_group": "P-4m2", "property": "plasma frequency and Fermi velocity", "method": {"name": "r²SCAN", "program": "The DFT code and BoltzTraP2 26.3.1", "known_error": "In our tests on 28 metals, its plasma frequencies missed the measured ones by 13% in the median and were mostly too high, most of all in the magnets Fe and FeSn, at 1.7 and 2.6 times the measured."}, "notes": ["BoltzTraP2 interpolated the bands from 164 irreducible k-points. The sums over the Fermi surface are at 300 K, without spin–orbit coupling. The plasma frequency is Drude's, unscreened. All electrons are taken to have one mean free path λ, which isn't calculated. Correlations that make electrons heavier are left out.", "These are the figures of the magnetic order that is given, and can change much with that order.", "Where Ce's 4f states lie at the Fermi level, their correlation can make the real velocity and plasma frequency far lower.", "The remaining notes are on the crystal's structure and ground state.", "r²SCAN leaves the 4f electron of trivalent Ce at the Fermi level, which can make an insulator a metal. A partly filled 4f shell has several states in r²SCAN, and a calculation can end in one that is up to 0.1 eV per atom above the lowest.", "r²SCAN can give a metal moments that are too large, or that the real one lacks, and can choose the wrong order."], "values": {"plasma_frequency_eV": 1.86, "rms_fermi_velocity_1e5_m_per_s": 1.75, "resistivity_times_mean_free_path_1e-16_ohm_m2": 32.2, "lowest_plasma_frequency_eV": 1.0, "highest_plasma_frequency_eV": 2.17, "resistivity_times_mean_free_path_along_best_axis_1e-16_ohm_m2": 25.9, "resistivity_times_mean_free_path_along_worst_axis_1e-16_ohm_m2": 62.7, "spin_polarisation_of_current_percent": -38}, "structure": {"cell": {"a": 3.933, "c": 8.377}, "sites": [["Ce", "2g", 0, 0.5, 0.3511], ["Cr", "1a", 0, 0, 0], ["Ir", "1b", 0.5, 0.5, 0], ["P", "2g", 0, 0.5, 0.8431], ["O", "1c", 0.5, 0.5, 0.5], ["O", "1d", 0, 0, 0.5]], "relaxed_in": "r²SCAN", "starting_structure": "a calculated one from the Open Quantum Materials Database"}, "ground_state": {"method": "r²SCAN", "program": "dft", "energy_above_hull_meV_per_atom": 0, "magnetic_order": "ferromagnetic"}, "notes_on_the_results": {"notes": ["The plasma frequency is 2.17 eV in the ab plane and 1.00 along c, with a root mean square of 1.86.", "The resistivity times λ is 25.9 × 10⁻¹⁶ Ω m² in the ab plane and 62.7 along c, with a harmonic mean of 32.2.", "The mean plasma frequency is 1.04 eV for the majority spin and 1.55 eV for the minority spin, which add in squares. In these sums the two spins have 0.62 and 0.09 states per eV and atom, with root-mean-square velocities of 1.04 and 4.09 × 10⁵ m/s. With one relaxation time, the current's spin polarisation is 38%, in favour of the minority spin."]}, "run_times": {"this_property": ["r²SCAN single point with band energies, 3 runs (8 atoms, 648 k-points, spin-polarised): from 91 s (bands at 72 k-points) to 2.4 min (bands at 320 k-points) on 16 vCPUs (Intel Xeon), summing to 5.8 min.", "BoltzTraP2, band interpolation and Boltzmann transport, 2 runs (8 atoms, 13 bands): 6 s (164 irreducible k-points) and 7 s (72 irreducible k-points) on 4 vCPUs (AMD EPYC).", "Together these used 93 vCPU-minutes."]}}